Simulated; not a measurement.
{"formula": "HfFe4Ni15", "space_group": "P4/mmm", "property": "magnetocrystalline anisotropy and orbital moments", "method": {"name": "r²SCAN with spin–orbit coupling, in the projected form, by second variation, summed by tetrahedra", "program": "dft", "known_error": "On 20 ferromagnetic metals in our tests, given their measured structures and orders, it had the measured easy direction for 16 and the anisotropy constant within a factor of two for 10, but another order can reverse its sign. r²SCAN has no unique form for spins that can tilt. On 60 random magnets with small cells, in the DFT code but with smearing, older PAW data and coarser k-meshes, the spin–orbit part in its multicollinear form, which we trust less, differed from the projected form's by a median of 21%, and had the other sign for 6. In the projected form, second variation came within 10% of self-consistent runs for 56 of the 58 of those that had both."}, "notes": ["These values belong to the calculated collinear order, which may well not be the real one, and another order would have others.", "With so heavy an element, second variation can be a third off a self-consistent result.", "The anisotropy is for 0 K, and includes the dipolar energy. We haven't tested the orbital moments against measurements.", "An element's sites are numbered as they come in the structure.", "The remaining notes are on the crystal's structure and ground state.", "r²SCAN puts the magnetic metals Cr, Fe and Co too low in energy beside many of their compounds, so one that has been made can seem unstable, most of all where that element is among its competing phases.", "r²SCAN can give a metal moments that are too large, or that the real one lacks, and can choose the wrong order."], "caution": "The crystal's structure or ground state is in some doubt; see the notes after the results.", "structure": {"cell": {"a": 3.561, "c": 17.703}, "sites": [["Hf", "1a", 0, 0, 0], ["Fe", "2g", 0, 0, 0.2071], ["Fe", "2g", 0, 0, 0.4022], ["Ni", "1c", 0.5, 0.5, 0], ["Ni", "2e", 0, 0.5, 0.5], ["Ni", "2h", 0.5, 0.5, 0.206], ["Ni", "2h", 0.5, 0.5, 0.4022], ["Ni", "4i", 0, 0.5, 0.1094], ["Ni", "4i", 0, 0.5, 0.3043]], "relaxed_in": "r²SCAN", "starting_structure": "a calculated one from the Alexandria database"}, "values": {"anisotropy_constant_MJ_per_m3": -0.34, "anisotropy_energy_meV_per_magnetic_atom": -0.034, "easy_plane_at_right_angles_to": "c", "direction_is_clear_of_the_k_point_error": true, "field_that_turns_it_out_of_the_plane_T": 0.76, "spin_magnetisation_T": 1.12, "orbital_moments_μB": {"spins along c": {"Fe1": 0.054, "Fe2": 0.053, "Ni1": 0.001, "Ni2": 0.046, "Ni3": 0.044, "Ni4": 0.046, "Ni5": 0.028, "Ni6": 0.046}, "spins along a": {"Fe1": 0.053, "Fe2": 0.053, "Ni1": 0.008, "Ni2": 0.045, "Ni3": 0.042, "Ni4": 0.044, "Ni5": 0.028, "Ni6": 0.045}}}, "ground_state": {"method": "r²SCAN", "program": "dft", "energy_above_hull_meV_per_atom": 25, "magnetic_order": "ferromagnetic", "kind_of_order_is_decided_in_this_method": false}, "notes_on_the_results": {"notes": ["Spin–orbit coupling is added to the collinear state by second variation. In r²SCAN the spin moments within atomic spheres are Hf −0.06, Fe1 3.26, Fe2 3.23, Ni1 0.10, Ni2 0.83, Ni3 0.76, Ni4 0.78, Ni5 0.49, Ni6 0.82 μB. The magnetic atoms are taken to be those of Fe1, Fe2, Ni2, Ni3, Ni4 and Ni6.", "The spins lie in the plane at right angles to c. Along c they cost 0.0339 meV per magnetic atom more, so K = −0.339 MJ/m³, to within about 0.014 from the k-points and how they are summed.", "In meV per magnetic atom, the energy along a less that along c is made of −0.0213 from spin–orbit coupling in second variation with smearing, −0.0028 from removing the smearing and −0.0099 from the dipolar fields between the atoms (without a sample's shape). Half the change in each element's spin–orbit energy is Hf −0.0157, Fe +0.0027, Ni −0.0072. That splits what two elements cause together equally between them, and would add up to the first part if second order were exact.", "Orbital moments are means over a site's atoms, projected on orthogonalised (Löwdin) atomic orbitals, in second variation, and positive where parallel to the atom's spin.", "As a magnet it has no easy axis, and so no magnetic hardness.", "The dipolar part is summed over the spin density of the run without spin–orbit coupling. It leaves out each atom's field on itself, taking an atom to be all the points that lie nearest to it.", "In its projected form, r²SCAN sees the spin density only along the direction that is being tested, so a tilt of the spins away from that direction has no exchange field.", "The finest k-mesh has 2,904 points. The directions' energies are summed on it by tetrahedra, which have no smearing but converge more slowly with the k-mesh. The density, the spin and orbital moments and the elements' shares have a Gaussian smearing of 0.1 eV. The PAW data and the cutoff, of 561 eV, are the defaults of the DFT code.", "The remaining notes are on the crystal's structure and ground state.", "The magnetic order is undecided, since the lowest states are too close to rank with confidence."]}, "run_times": {"this_property": ["r²SCAN single point (20 atoms, 363 k-points, spin-polarised): 40 s on 8 vCPUs (Intel Xeon).", "NumPy and SciPy, dipolar sum over the spin density: 9 s on 8 vCPUs (Intel Xeon).", "r²SCAN single point with force-theorem magnetic anisotropy, continued from the converged state (20 atoms, 363 k-points, 2,904-point k-mesh for the non-self-consistent bands, spin-polarised): 11 min on 8 vCPUs (Intel Xeon).", "Together these used 98 vCPU-minutes."]}}